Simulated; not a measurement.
{"formula": "Ag12Al3Sn", "space_group": "P4/mmm", "property": "plasma frequency and Fermi velocity", "method": {"name": "r²SCAN", "program": "The DFT code and BoltzTraP2 26.3.1", "known_error": "In our tests on 28 metals, its plasma frequencies missed the measured ones by 13% in the median and were mostly too high, most of all in the magnets Fe and FeSn, at 1.7 and 2.6 times the measured."}, "notes": ["BoltzTraP2 interpolated the bands from 1248 irreducible k-points. The sums over the Fermi surface are at 300 K, without spin–orbit coupling. The plasma frequency is Drude's, unscreened. All electrons are taken to have one mean free path λ, which isn't calculated. Correlations that make electrons heavier are left out.", "The remaining notes are on the crystal's structure and ground state.", "r²SCAN puts grey tin, the reference for Sn, about 0.1 eV per atom too far below white tin, the metal (against the real difference in Mehl et al., arXiv:2010.07168). So a metal's formation energy can be about 0.1 eV too high for each Sn atom, as our fit to measured intermetallics also finds, with a wide scatter. That changes its energy above the hull only where elemental Sn is a competing phase."], "structure": {"cell": {"a": 4.098, "c": 16.393}, "sites": [["Ag", "1a", 0, 0, 0], ["Ag", "1b", 0, 0, 0.5], ["Ag", "2g", 0, 0, 0.2437], ["Ag", "4i", 0, 0.5, 0.1217], ["Ag", "4i", 0, 0.5, 0.3652], ["Al", "1c", 0.5, 0.5, 0], ["Al", "2h", 0.5, 0.5, 0.2439], ["Sn", "1d", 0.5, 0.5, 0.5]], "relaxed_in": "r²SCAN", "starting_structure": "a calculated one from the Alexandria database"}, "values": {"plasma_frequency_eV": 7.23, "rms_fermi_velocity_1e5_m_per_s": 11.0, "resistivity_times_mean_free_path_1e-16_ohm_m2": 10.8, "lowest_plasma_frequency_eV": 7.03, "highest_plasma_frequency_eV": 7.33, "resistivity_times_mean_free_path_along_best_axis_1e-16_ohm_m2": 10.4, "resistivity_times_mean_free_path_along_worst_axis_1e-16_ohm_m2": 11.9}, "ground_state": {"method": "r²SCAN", "program": "dft", "energy_above_hull_meV_per_atom": 58, "magnetic_order": "none"}, "notes_on_the_results": {"notes": ["The plasma frequency is 7.33 eV in the ab plane and 7.03 along c, with a root mean square of 7.23. On their own k-mesh, these sums have 0.29 states per eV and atom at the Fermi level.", "The resistivity times λ is 10.4 × 10⁻¹⁶ Ω m² in the ab plane and 11.9 along c, with a harmonic mean of 10.8."]}, "run_times": {"this_property": ["r²SCAN single point with band energies, 10 runs (16 atoms, 196 k-points): from 21 s (bands at 40 k-points) to 80 s (bands at 624 k-points) on 16 vCPUs, summing to 7.8 min.", "BoltzTraP2, band interpolation and Boltzmann transport, 5 runs (16 atoms, 9 bands): from 10 s (40 irreducible k-points) to 23 s (1,248 irreducible k-points) on 4 vCPUs (AMD EPYC), summing to 75 s.", "Together these used 2.2 vCPU-hours."]}}